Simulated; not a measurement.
{"formula": "CsSr2Nb3O10", "space_group": "P4/mmm", "property": "Seebeck coefficient against doping and temperature", "of": {"carriers": "electrons"}, "method": {"name": "Boltzmann equation at a constant relaxation time, on HSE06's bands with spin–orbit coupling, as our own script fitted them to its levels and r²SCAN's", "program": "The DFT code and BoltzTraP2 26.3.1", "known_error": "In our only tests with gaps over 1 eV in r²SCAN, on three oxides and TiCoSb, whose gaps reach 2.2 eV, it fell short of all 14 measured coefficients, typically by a third. Our checks add no k-points between the lines that a note describes, so a value can occasionally be off by several times what they show, above all where many bands cross near an edge, as in a supercell."}, "notes": ["Each mass is that of one parabolic band with as many electrons and the same conductivity or Seebeck coefficient.", "While one sign of carrier conducts, the coefficient depends on how the relaxation time changes with energy, and not on its length. The second set of values has scattering in proportion to the density of states, which in doped crystals missed measurements by more, nearly always falling short, and sometimes had the wrong sign.", "The highest power factor is sought among the dopings of 10¹⁷ to 10²¹ per cm³ that give the coefficient the carriers' own sign, and leave the Fermi level within 0.5 eV of the gap.", "Doping only moves the Fermi level in the static crystal's bands, which is crude at 10²¹ per cm³. Phonon drag and polarons are left out, and whether the crystal can be so doped or so heated isn't calculated.", "The remaining notes are on the crystal's structure and ground state.", "The gap in r²SCAN is typically 20 to 30% too narrow, by our tests."], "caution": "Some of these results are doubtful; see the notes after them.", "structure": {"cell": {"a": 3.944, "c": 15.415}, "sites": [["Cs", "1a", 0, 0, 0], ["Sr", "2g", 0, 0, 0.3562], ["Nb", "1d", 0.5, 0.5, 0.5], ["Nb", "2h", 0.5, 0.5, 0.2178], ["O", "2e", 0, 0.5, 0.5], ["O", "2h", 0.5, 0.5, 0.1036], ["O", "2h", 0.5, 0.5, 0.3736], ["O", "4i", 0, 0.5, 0.2443]], "relaxed_in": "r²SCAN", "starting_structure": "a calculated one from the Materials Project"}, "values": {"net_doping_per_cm3": [1e+18, 1e+19, 1e+20, 1e+21], "seebeck_coefficient_microvolt_per_K": {"300 K": [-430, -232, -56, null], "600 K": [-490, -292, -101, null], "900 K": [-526, -328, -133, null]}, "seebeck_coefficient_with_scattering_by_density_of_states_microvolt_per_K": {"300 K": [-429, -231, -53, null], "600 K": [-486, -288, -95, null], "900 K": [-519, -320, -124, null]}, "seebeck_coefficient_by_axis_microvolt_per_K": {"a": {"300 K": [-430, -232, -56, null], "600 K": [-490, -292, -101, null], "900 K": [-526, -328, -133, null]}, "c": {"300 K": [null, null, null, null], "600 K": [null, null, null, null], "900 K": [null, null, null, null]}}, "conductivity_over_relaxation_time_1e18_per_ohm_m_s": {"300 K": [0.064, 0.64, 6.2, null], "600 K": [0.063, 0.62, 6.1, null], "900 K": [0.061, 0.61, 5.9, null]}, "conductivity_over_relaxation_time_by_axis_1e18_per_ohm_m_s": {"a": {"300 K": [0.096, 0.96, 9.3, null], "600 K": [0.094, 0.94, 9.1, null], "900 K": [0.092, 0.92, 8.9, null]}, "c": {"300 K": [null, null, null, null], "600 K": [null, null, null, null], "900 K": [null, null, null, null]}}, "fermi_level_above_the_conduction_band_bottom_eV": {"300 K": [-0.08, -0.01, 0.12, null], "600 K": [-0.19, -0.07, 0.12, null], "900 K": [-0.32, -0.14, 0.1, null]}, "conductivity_mass_in_electron_masses": {"300 K": [0.44, 0.44, 0.46, null], "600 K": [0.45, 0.45, 0.47, null], "900 K": [0.46, 0.46, 0.48, null]}, "seebeck_mass_in_electron_masses": {"300 K": [0.61, 0.59, 0.41, null], "600 K": [0.49, 0.48, 0.39, null], "900 K": [0.43, 0.42, 0.37, null]}, "highest_power_factor_over_relaxation_time_1e10_W_per_m_K2_s": {"300 K": 3.9, "600 K": 7.5, "900 K": 11}, "doping_at_that_power_factor_per_cm3": {"300 K": 2e+19, "600 K": 4e+19, "900 K": 6e+19}, "seebeck_coefficient_at_that_power_factor_microvolt_per_K": {"300 K": -168, "600 K": -168, "900 K": -171}, "gap_of_these_bands_eV": 2.89}, "ground_state": {"method": "r²SCAN", "program": "dft", "energy_above_hull_meV_per_atom": 0, "magnetic_order": "none"}, "notes_on_the_results": {"notes": ["The bands are r²SCAN's, corrected by a fit to HSE06's own levels at 36 k-points. Near the edges the fit misses a point that is left out of it by about 6 meV, on average.", "The bands have a gap of 2.89 eV, against a gap of 1.97 eV in r²SCAN with spin–orbit coupling.", "The sums count the calculated bands' states within 1.2 eV of the band edges, with BoltzTraP2's limit on the Fermi function's argument (fd._FD_XMAX) set to 60. For the second set, our script finds the mean squared velocity at each energy in bins of 0.005 meV, on up to eight randomly shifted k-meshes.", "BoltzTraP2 interpolated the bands from 504 k-points that symmetry leaves distinct, and misses further points near the edges by about 1 meV. The crystal's lattice planes lie up to 15.4 Å apart, so each k-point near a band edge was put on a line of 16 across the zone, at right angles to those planes. As a check, the sums were repeated with lines of half as many, and with a Fourier series that is smoother from one line to the next, each time with other random shifts. That changes the given tables of Seebeck coefficients and conductivities by 4% or less, with a coefficient's size taken as at least 86 μV/K and at most 500. Any that it changes by over 5%, or doesn't give, is null, as is an axis's coefficient wherever its conductivity is. So is any mass or power factor that rests on one, or itself changes by over 10%, or whose best doping isn't settled. The values along an axis are null wherever it conducts under 2% as well as the best, since the fit's errors of a few meV can exceed the bands' own dispersion along it.", "A Seebeck coefficient is also null where the Fermi level would lie over 0.5 eV beyond the gap, which wasn't calculated.", "The values without an axis are for grains of all orientations side by side. It can conduct under 5% as well along c as it does at best, so the coefficient there is of little use."]}, "run_times": {"this_property": ["r²SCAN+SOC single point with band energies, 6 runs (16 atoms, 32 k-points): from 7 s (bands at 6 k-points) to 29 s (bands at 59 k-points) on 16 vCPUs (AMD EPYC), summing to 1.8 min.", "Gaussian-process model of a hybrid's correction to the bands, 3 runs: 1 s each on 4 vCPUs (AMD EPYC), summing to 3 s.", "HSE06+SOC single point with band energies, 2 runs (16 atoms, 18 k-points, light settings): 77 s (bands at 12 k-points) and 1.7 min (bands at 18 k-points) on 16 vCPUs (AMD EPYC).", "r²SCAN+SOC single point with band energies, 4 runs (16 atoms, 32 k-points): from 55 s to 68 s (both of those: bands at 90 k-points) on 16 vCPUs (Intel Xeon), summing to 4.0 min.", "BoltzTraP2, band interpolation and Boltzmann transport, 3 runs (16 atoms, 13 bands): from 24 s (276 irreducible k-points) to 44 s (504 irreducible k-points) on 4 vCPUs (AMD EPYC), summing to 1.7 min.", "Together these used 2.5 vCPU-hours."]}}